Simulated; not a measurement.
{"formula": "CuInTeS", "space_group": "I2_12_12_1", "property": "piezoelectric response", "method": {"name": "r²SCAN+rVV10, from the Berry phases and stresses of strained cells, the Born charges and the vibrations at Γ, at 0 K, with the response to a field in r²SCAN", "program": "dft", "known_error": "In our tests of r²SCAN on three crystals like wurtzite, d₃₃ was 2 to 20% from the measured one, and a soft crystal's coefficients, or those whose electrons' and atoms' parts largely cancel, can be much further off."}, "notes": ["The coefficients are the independent ones of one domain, in Voigt's notation, with x along a and y in the plane of a and b. e is for a held strain, and d for a free crystal. Both change sign in the inverted crystal.", "The values leave out spin–orbit coupling.", "The remaining notes are on the crystal's structure and ground state.", "The ground state's two gaps alone don't show whether spin–orbit coupling has inverted the bands.", "r²SCAN+rVV10 puts Cu's and Ag's filled d levels too high, so such a compound's gap is typically 0.6 to 1.1 eV too narrow, and can close."], "caution": "Some of these results are doubtful; see the notes after them.", "structure": {"cell": {"a": 5.834, "b": 5.889, "c": 11.711}, "sites": [["Cu", "4c", 0, 0.25, 0.1512], ["In", "4c", 0, 0.25, 0.6344], ["Te", "4b", 0.25, 0.4557, 0], ["S", "4a", 0.2295, 0, 0.25]], "relaxed_in": "r²SCAN+rVV10", "starting_structure": "a calculated one, made by putting other elements into a structure from the Materials Project or the Crystallography Open Database and relaxing it with the learned potential PET-OMat"}, "values": {"largest_longitudinal_e_C_per_m2": null, "largest_longitudinal_d_pC_per_N": null, "largest_shear_d_pC_per_N": null, "size_of_hydrostatic_d_pC_per_N": null, "largest_longitudinal_g_mV_m_per_N": null, "largest_thickness_coupling_k2_percent": null, "largest_shear_thickness_coupling_k2_percent": null, "largest_clamped_film_e31f_C_per_m2": null, "largest_harvesting_figure_GPa": null, "e_C_per_m2": null, "d_pC_per_N": null}, "ground_state": {"method": "r²SCAN+rVV10", "program": "dft", "energy_above_hull_meV_per_atom": 47, "magnetic_order": "none"}, "notes_on_the_results": {"notes": ["The numbers that follow are only as calculated, and are too unsure to count as results. In r²SCAN+rVV10 the least direct gap is only 0.21 eV, under our limit of 0.3 eV, below which the response to a field may not be converged.", "Piezoelectric stress coefficients, with x along a and y in the plane of a and b: e₁₄ = 0.00, e₂₅ = −0.13 and e₃₆ = −0.13 C/m². Strain coefficients, for a free crystal, as calculated but too unsure to count: d₁₄ = −0.1, d₂₅ = −4.2 and d₃₆ = −3.6 pC/N.", "Elastic constants, with the atoms free and no field: C₁₁ = 80.0, C₁₂ = 55.9, C₁₃ = 51.5, C₂₂ = 84.1, C₂₃ = 52.1, C₃₃ = 79.5, C₄₄ = 29.7, C₅₅ = 31.4 and C₆₆ = 35.1 GPa.", "The longitudinal e is largest in size along (x, y, z) = (0.58, 0.58, 0.58), at −0.10 C/m². Of that, +0.71 comes from the electrons with the atoms held, and −0.81 from the atoms' shifts.", "A plate's most nearly longitudinal thickness vibration has a coupling k² of up to 0.1%, with the plate's normal along (x, y, z) = (0.56, 0.56, 0.60). Along it, the static permittivity with the cell held is 14.3, and the stiffness against stretching is 105 GPa. A shear thickness vibration's k² is up to 0.4%, with the normal along (x, y, z) = (0.00, 0.69, 0.72). Its motion is along (x, y, z) = (1.00, 0.00, 0.00), with an e of 0.13 C/m² in size and a stiffness at zero field of 33.2 GPa. The static permittivity along that normal is 14.4.", "In a film that its substrate holds in the plane, the transverse coefficient e₃₁,f, which is the charge on its faces for a stretch in the plane, is up to 0.13 C/m² in size, with the film's normal along b. With that normal, e₃₁,f is −0.13 C/m² for a stretch along (x, y, z) = (0.71, 0.00, 0.71), against +0.13 for one across that. Of the −0.13, +0.52 comes from the electrons with the atoms held, and −0.65 from the atoms' shifts. The harvesting figure e₃₁,f²/ε is up to 0.13 GPa, with the normal along b, where the film's relative permittivity is 14.6.", "In size, the largest longitudinal d is 1.5 pC/N, along (x, y, z) = (0.58, 0.58, 0.58). The largest voltage coefficient g of a plate with electrodes on its faces, which is d over the free crystal's permittivity, both along its normal, is 11.9 mV m/N, along (x, y, z) = (0.58, 0.58, 0.58). The largest shear coefficient of any cut is 4.2 pC/N in size, with the field along b, and the shear in the plane normal to the field. The crystal isn't polar, so an equal pressure on all sides gives no polarisation.", "The electrons' and the atoms' parts largely cancel, so e and the figures that follow from it are rough.", "A run warned that its k-mesh is coarse for the Berry phase, since the states at two neighbouring points overlap by only 0.78. So e and the figures that follow from it may be off, by an amount that we haven't tested."]}, "run_times": {"this_property": ["r²SCAN+rVV10 finite-difference Γ-point phonons with their ground state (8 atoms, 200 k-points): 1.7 min on 16 vCPUs (AMD EPYC).", "r²SCAN DFPT permittivity and Born charges with their ground state (8 atoms, 200 k-points, 600-point k-mesh for the density and further k-points of its own for the field's response): 8.3 min on 4 vCPUs (Intel Xeon 6975P-C).", "r²SCAN+rVV10 single point with Berry-phase polarisation, 7 runs (8 atoms, 8×8×8 k-mesh): 13 to 21 s each on 16 vCPUs (AMD EPYC), summing to 2.1 min.", "Together these used 94 vCPU-minutes."]}}